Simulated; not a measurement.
{"material": "amorphous SiO₂/largely crystalline HfO₂ with an oxide layer of 75% Ac and 25% Mg", "family": "dipole layers between amorphous silica and largely crystalline hafnia", "design": {"dopant": "Mg", "codopant": "Ac", "share": 75}, "added_cations_1e14_per_cm2": {"Ac": 5.44, "Mg": 1.81}, "method": "Learned potentials made this structure. NEP89 quenched the two films, and PET-MAD relaxed them, and then, with every mass set to 25 u, melted the middle of the stack at 5000 K, held it at 3200 K for 4.5 ps, cooled it to 1400 K in 9 ps and then to 100 K, and relaxed it. r²SCAN at 500 eV (PAW, Γ point, dipole correction) then relaxed it for up to 12 steps, towards 0.12 eV/Å. Atoms tagged 0 stayed where the potentials put them, and those tagged 2 moved as one body. The undoped stacks' and crystalline oxides' values were calculated beforehand in the DFT code, with the same PAW files. A threshold shift is the vacuum step of a blank, which is the same stack with a layer of HfO₂, less this stack's.", "check_against_measurements": "This method missed its check: for six elements, differences between mean shifts were 0.32 V off, where 0.25 was allowed and predicting no change gives 0.44. That supports a large change's direction, and not its size. The other quantities are unchecked. No measured shift was compared for Ac.", "limits": "There is no silicon channel, gate metal or fixed charge, and the layer was put at the interface by hand. The potentials have no explicit long-range electrostatics. PET-MAD's energies favour large dipoles more than r²SCAN's do, so it probably exaggerates differences between layers. The slab's free faces can set its gap. The melt's height is fixed by an assumed volume for each oxide, which the added thickness mostly repeats.", "note": "This is one small glass. Its step scatters from glass to glass by 0.6 to 1.2 V, depending on the layer, so only the mean of many is a prediction. A state's shares are as the DFT code divides it among the atoms, and another division would give other shares.", "zero_of_the_shifts": "The blank only adds HfO₂ to HfO₂, which should shift nothing, yet its vacuum step lies 0.26 ± 0.05 V from that of the stack with no layer, for an unknown cause. So the zero of these shifts is unsure by about that much, and those from the blank were mostly more negative than the measured ones.", "threshold_shift_of_all_cells_V": {"mean": -0.437, "standard_error": 0.076, "cells": 127, "mean_from_the_stack_with_no_layer": -0.168}, "r2SCAN": {"vacuum_step_hafnia_less_silica_eV": -2.071, "slab_gap_eV": 3.072, "highest_filled_state_shares": {"O": 0.92, "Si": 0.01, "Hf": 0.01, "Ac": 0.05, "Mg": 0.01}, "lowest_empty_state_shares": {"O": 0.46, "Si": 0.0, "Hf": 0.54, "Ac": 0.0, "Mg": 0.0}, "threshold_shift_V": 0.968, "largest_force_left_eV_per_angstrom": 0.099, "dopants": {"Ac": {"effective_coordination_number": 5.91, "oxygen_bond_angstrom": 2.564, "share_of_its_oxygens_on_Si": 0.37, "share_of_its_oxygens_on_Hf": 0.59}, "Mg": {"effective_coordination_number": 4.72, "oxygen_bond_angstrom": 2.1, "share_of_its_oxygens_on_Si": 0.2, "share_of_its_oxygens_on_Hf": 0.7}}, "Si_O_Si_bridges": 44, "oxygens_on_one_Si": 8, "O_O_bonds": 0}, "structure_from_the_learned_potentials": {"cell_angstrom": [10.5, 10.5, 29.0], "elements": "O Si O Si O O Si Si O Si O Si O O O O Si O O O O Si Si O O O Si O O O O O Si O O O O Si O O O O Si O O Si Si Si O O O Si O O Si O O O O O O Si Si O O O O O Si Si Si Si O O O O O Hf O Hf O Hf O O O O Hf O O O Hf O O O Hf Hf O O O O O Hf O O O Hf O O O O O Hf Hf Hf Hf Hf Hf O O Hf O O O O Hf Hf O Hf O O Hf O Hf O O O O Hf Hf Hf O O O O O Ac O Ac O Mg Ac Ac O Mg O Ac O Ac O O O O O", "tags": "1100011110000011101010000110011010101000100101000000110010011111111111001212111211112212122112111112212212221221121221222122121222221111221212111111111111111111111", "positions_angstrom": [[2.801, 10.403, 13.048], [6.51, 3.543, 10.555], [5.775, 4.204, 5.332], [0.482, 7.724, 5.975], [7.397, 4.171, 7.342], [2.778, 3.737, 9.759], [7.38, 10.112, 11.296], [4.828, 8.166, 11.579], [5.012, 3.143, 10.952], [7.151, 4.893, 5.895], [1.87, 5.605, 8.21], [2.647, 4.184, 8.221], [4.549, 8.046, 6.233], [10.038, 4.964, 7.206], [7.035, 2.52, 9.432], [6.77, 4.993, 9.894], [6.361, 6.501, 9.591], [0.224, 9.252, 5.43], [7.562, 7.608, 9.458], [6.677, 8.81, 7.346], [6.603, 9.914, 14.891], [1.114, 0.074, 5.883], [10.056, 5.0, 5.575], [2.691, 8.866, 8.136], [0.391, 0.531, 7.251], [0.168, 4.582, 11.984], [3.445, 3.54, 11.225], [0.072, 7.45, 7.55], [1.223, 1.496, 5.102], [10.27, 5.998, 9.792], [8.942, 9.434, 11.214], [8.544, 4.627, 5.071], [2.487, 9.328, 9.683], [0.797, 4.043, 5.095], [2.646, 2.307, 11.96], [3.434, 2.932, 5.386], [6.919, 10.162, 9.722], [5.918, 7.465, 6.864], [4.088, 4.281, 7.485], [10.306, 6.548, 5.093], [3.66, 8.6, 10.548], [8.363, 1.619, 7.436], [0.286, 5.98, 8.231], [8.54, 6.101, 11.938], [2.669, 10.062, 5.936], [7.831, 4.889, 12.779], [9.507, 0.617, 8.059], [7.537, 9.067, 8.691], [5.611, 6.534, 8.156], [2.092, 7.518, 5.923], [8.942, 9.605, 8.163], [4.738, 3.371, 6.289], [0.582, 0.351, 11.916], [9.928, 0.878, 9.624], [7.131, 2.637, 7.826], [1.788, 3.089, 7.348], [0.353, 7.248, 12.256], [5.706, 2.26, 7.059], [6.842, 6.506, 5.927], [6.635, 5.447, 13.721], [7.536, 0.85, 12.231], [10.31, 10.148, 10.631], [0.039, 4.04, 13.512], [5.45, 6.844, 10.889], [3.427, 4.776, 12.224], [0.893, 9.069, 10.026], [6.22, 9.068, 11.931], [2.651, 0.36, 10.263], [2.233, 0.76, 11.812], [10.171, 6.069, 11.434], [1.808, 2.898, 5.711], [3.081, 8.616, 6.571], [3.393, 1.96, 16.946], [2.003, 9.044, 23.925], [9.035, 5.314, 20.286], [5.504, 9.042, 23.921], [5.837, 7.77, 19.553], [0.11, 7.292, 19.782], [8.854, 0.036, 20.239], [3.754, 2.645, 23.487], [0.107, 2.454, 13.816], [4.567, 0.848, 18.148], [8.042, 1.987, 15.208], [4.802, 2.802, 18.999], [3.756, 4.114, 22.096], [7.256, 4.113, 22.106], [7.227, 6.222, 19.681], [2.012, 6.601, 23.87], [0.34, 2.54, 19.021], [0.253, 4.117, 22.109], [7.253, 2.64, 23.492], [0.142, 8.953, 18.598], [1.971, 0.295, 18.76], [9.003, 6.6, 23.877], [3.559, 6.576, 19.825], [10.455, 0.538, 19.087], [5.829, 0.464, 19.948], [2.226, 7.93, 19.443], [8.6, 7.819, 19.875], [2.007, 3.793, 23.917], [7.258, 1.388, 21.906], [7.846, 0.287, 16.208], [3.762, 6.642, 21.911], [0.246, 1.391, 21.911], [9.625, 0.764, 17.331], [5.506, 5.232, 22.394], [0.251, 9.363, 22.112], [7.257, 6.641, 21.915], [5.743, 4.899, 20.317], [3.752, 9.362, 22.105], [9.002, 3.792, 23.925], [9.741, 4.086, 18.779], [3.775, 3.976, 17.497], [3.755, 7.894, 23.498], [2.025, 9.082, 17.612], [0.253, 7.896, 23.505], [9.004, 5.232, 22.401], [2.084, 5.415, 20.283], [5.505, 1.348, 23.857], [7.254, 7.893, 23.501], [3.753, 1.388, 21.906], [4.079, 9.433, 17.463], [7.256, 9.36, 22.107], [5.505, 6.598, 23.871], [0.458, 5.878, 16.237], [0.252, 2.644, 23.495], [7.141, 5.942, 17.759], [5.505, 10.476, 22.388], [0.256, 6.643, 21.92], [9.002, 9.044, 23.929], [2.002, 10.48, 22.394], [5.501, 3.79, 23.918], [7.266, 9.375, 19.555], [9.608, 7.004, 15.294], [1.78, 10.143, 15.892], [0.072, 6.015, 18.306], [2.002, 1.352, 23.862], [9.002, 10.48, 22.395], [6.397, 2.769, 20.185], [2.007, 5.233, 22.395], [1.949, 4.343, 16.948], [9.0, 1.35, 23.868], [6.136, 1.178, 17.078], [8.939, 4.405, 13.895], [4.238, 7.914, 13.055], [7.306, 4.032, 16.033], [1.773, 7.43, 16.203], [1.004, 2.071, 16.167], [9.685, 4.116, 16.79], [5.638, 7.371, 17.41], [3.991, 5.743, 14.207], [7.538, 7.865, 14.22], [9.214, 10.018, 14.627], [8.882, 1.304, 13.545], [5.461, 7.458, 15.473], [4.335, 9.771, 14.859], [1.022, 4.856, 14.519], [0.666, 8.822, 14.059], [7.316, 9.288, 17.645], [4.175, 5.955, 18.056], [7.842, 3.207, 19.008], [7.432, 3.603, 11.9], [4.857, 4.216, 15.908]]}, "structure_after_r2SCAN": {"cell_angstrom": [10.5, 10.5, 29.0], "elements": "O Si O Si O O Si Si O Si O Si O O O O Si O O O O Si Si O O O Si O O O O O Si O O O O Si O O O O Si O O Si Si Si O O O Si O O Si O O O O O O Si Si O O O O O Si Si Si Si O O O O O Hf O Hf O Hf O O O O Hf O O O Hf O O O Hf Hf O O O O O Hf O O O Hf O O O O O Hf Hf Hf Hf Hf Hf O O Hf O O O O Hf Hf O Hf O O Hf O Hf O O O O Hf Hf Hf O O O O O Ac O Ac O Mg Ac Ac O Mg O Ac O Ac O O O O O", "tags": "1100011110000011101010000110011010101000100101000000110010011111111111001212111211112212122112111112212212221221121221222122121222221111221212111111111111111111111", "positions_angstrom": [[2.928, 10.535, 12.961], [6.498, 3.512, 10.548], [5.775, 4.204, 5.332], [0.482, 7.724, 5.975], [7.397, 4.171, 7.342], [2.839, 3.805, 9.757], [7.358, 10.149, 11.288], [4.76, 8.225, 11.589], [5.026, 3.042, 10.954], [7.151, 4.893, 5.895], [1.87, 5.605, 8.21], [2.647, 4.184, 8.221], [4.549, 8.046, 6.233], [10.038, 4.964, 7.206], [7.044, 2.515, 9.416], [6.667, 4.992, 9.925], [6.348, 6.519, 9.603], [0.224, 9.252, 5.43], [7.573, 7.599, 9.442], [6.677, 8.81, 7.346], [7.312, 9.771, 14.563], [1.114, 0.074, 5.883], [10.056, 5.0, 5.575], [2.691, 8.866, 8.136], [0.391, 0.531, 7.251], [0.309, 4.575, 11.768], [3.502, 3.596, 11.225], [0.072, 7.45, 7.55], [1.223, 1.496, 5.102], [10.212, 6.02, 9.722], [8.91, 9.412, 11.194], [8.544, 4.627, 5.071], [2.457, 9.353, 9.658], [0.797, 4.043, 5.095], [2.603, 2.39, 11.875], [3.434, 2.932, 5.386], [6.897, 10.156, 9.71], [5.918, 7.465, 6.864], [4.088, 4.281, 7.485], [10.306, 6.548, 5.093], [3.578, 8.604, 10.555], [8.363, 1.619, 7.436], [0.286, 5.98, 8.231], [8.584, 5.997, 11.811], [2.669, 10.062, 5.936], [7.971, 4.77, 12.697], [9.507, 0.617, 8.059], [7.537, 9.067, 8.691], [5.611, 6.534, 8.156], [2.092, 7.518, 5.923], [8.942, 9.605, 8.163], [4.738, 3.371, 6.289], [0.611, 0.328, 11.861], [9.907, 0.874, 9.626], [7.131, 2.637, 7.826], [1.788, 3.089, 7.348], [0.287, 7.263, 12.162], [5.706, 2.26, 7.059], [6.842, 6.506, 5.927], [6.885, 5.348, 13.722], [7.654, 0.9, 12.171], [10.287, 10.122, 10.612], [0.264, 3.962, 13.271], [5.475, 6.958, 10.894], [3.597, 4.819, 12.22], [0.867, 9.069, 9.977], [6.072, 9.244, 11.943], [2.635, 0.395, 10.188], [2.253, 0.83, 11.742], [10.202, 6.044, 11.336], [1.808, 2.898, 5.711], [3.081, 8.616, 6.571], [3.788, 1.754, 16.833], [2.653, 8.822, 23.54], [9.604, 5.089, 19.936], [6.154, 8.82, 23.536], [6.442, 7.595, 19.281], [0.681, 7.153, 19.443], [9.5, -0.164, 19.898], [4.404, 2.422, 23.102], [0.343, 2.385, 13.511], [4.967, 0.612, 17.979], [8.574, 1.833, 15.067], [5.43, 2.587, 18.712], [4.406, 3.892, 21.711], [7.906, 3.891, 21.72], [7.825, 6.058, 19.286], [2.662, 6.379, 23.484], [1.03, 2.362, 18.695], [0.903, 3.895, 21.723], [7.903, 2.418, 23.106], [0.748, 8.786, 18.272], [2.697, -0.025, 18.728], [9.653, 6.378, 23.491], [4.199, 6.37, 19.443], [11.16, 0.365, 18.833], [6.424, 0.223, 19.682], [2.755, 7.642, 19.196], [9.19, 7.638, 19.54], [2.657, 3.571, 23.532], [7.908, 1.166, 21.52], [8.458, 0.101, 15.967], [4.412, 6.42, 21.525], [0.896, 1.169, 21.525], [10.232, 0.61, 17.131], [6.156, 5.009, 22.008], [0.901, 9.14, 21.726], [7.906, 6.418, 21.529], [6.386, 4.698, 19.946], [4.402, 9.14, 21.719], [9.652, 3.569, 23.54], [10.378, 3.869, 18.458], [4.209, 3.738, 17.283], [4.405, 7.671, 23.112], [2.645, 8.81, 17.332], [0.903, 7.674, 23.119], [9.654, 5.01, 22.015], [2.876, 5.047, 19.902], [6.155, 1.126, 23.472], [7.904, 7.67, 23.116], [4.402, 1.165, 21.52], [4.676, 9.135, 17.307], [7.906, 9.138, 21.721], [6.155, 6.376, 23.485], [0.975, 5.71, 15.984], [0.902, 2.422, 23.11], [7.7, 5.886, 17.381], [6.155, 10.254, 22.002], [0.906, 6.421, 21.534], [9.652, 8.821, 23.544], [2.652, 10.257, 22.008], [6.151, 3.568, 23.532], [7.872, 9.198, 19.232], [10.185, 6.942, 15.184], [2.36, 9.993, 15.78], [0.697, 5.801, 18.057], [2.652, 1.13, 23.476], [9.652, 10.258, 22.009], [7.021, 2.565, 19.831], [2.657, 5.011, 22.01], [2.477, 4.195, 16.546], [9.65, 1.127, 23.483], [6.48, 0.781, 16.751], [9.182, 4.334, 13.721], [4.104, 7.945, 13.033], [7.704, 3.826, 15.889], [2.413, 7.198, 15.932], [1.423, 1.91, 15.742], [10.211, 3.961, 16.518], [6.182, 7.446, 17.106], [4.362, 5.734, 14.279], [8.202, 7.677, 14.022], [9.869, 9.964, 14.492], [9.268, 1.108, 13.318], [5.897, 7.531, 15.181], [5.009, 9.811, 14.643], [1.314, 4.711, 14.242], [1.318, 8.676, 13.859], [7.903, 9.041, 17.339], [4.754, 5.778, 17.672], [8.44, 2.99, 18.631], [7.488, 3.523, 11.834], [5.281, 3.889, 15.712]]}, "run_times": ["melt and quench of 2 cells with the learned potential PET-MAD, 64 runs (163 atoms): 2,132 to 4,833 s each on 4 vCPUs (AMD EPYC, Intel Xeon).", "r²SCAN relaxation, 127 runs (163 atoms): 269 to 2,180 s each on 16 vCPUs (AMD EPYC, Intel Xeon).", "HSE06 single point, 4 runs (163 atoms): 701 to 1,604 s each on 16 vCPUs (AMD EPYC, Intel Xeon)."]}